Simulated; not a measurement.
{"formula": "AgFeCr2O8", "space_group": "P-3m1", "property": "orbital make-up of the electronic states", "method": {"name": "r²SCAN+U (U = 2.5 eV on Fe and 1 eV on Cr), with Löwdin's projections of the states", "program": "our DFT code", "known_error": "In our tests on eleven compounds of Cr to Ni, VASP's U, which acts on other orbitals than our DFT code's, gave the d states 1 to 9 points more of the valence edge, in one made the lowest empty state another band's, and moved the d states' centre up by up to 0.4 eV and the anion's p down by up to 0.6 in the five where those were compared, while another choice of orbitals often changes a share by 10 to 60% of itself."}, "notes": ["Our DFT code projects the states on free atoms' orbitals, made orthogonal by Löwdin's method, and our own script averages over energy, so counts and shares are approximate.", "A shell's centre is the mean energy of the middle 80% of its filled states, over all its element's atoms, and its marks are the means around their 10% and 90% points. Its count includes its share of the bonds, so a formally empty shell has one too.", "What a shell has below the lowest energy that is counted, as in the 2s bands of N, O and F, is left out, so its count can be short.", "Energies are from the valence-band top, and states are counted down to −12 eV. A shell may have gaps between its marks, so its centre is a mean and needn't be a level. Weight in a distant band can pull a mark far out, and the centre too.", "The U lowers the filled states of the shell that it acts on and raises the empty ones, so these figures depend on its size.", "The shares of the highest filled and the lowest empty state are means over any states that are degenerate with them. Those within 0.3 eV can differ, since a flatter band nearby can outweigh that state.", "The rest of the states lies in shells that aren't named, such as most elements' outer s, or in no orbital, as between the atoms. Most metals' empty p shells aren't projected on, so their neighbours' counts and shares take in part of that weight.", "The remaining notes are on the crystal's structure and ground state.", "In our tests on oxides, the gap in r²SCAN with a U missed measured ones by 0.5 eV on average, and was about as often too wide as too narrow.", "r²SCAN+U can choose the wrong magnetic order, or give one to a crystal that really has none."], "caution": "The crystal's structure or ground state is in some doubt; see the notes after the results.", "values": {"filled_shells": {"Ag 4d": {"electrons_per_atom": 9.9, "centre_eV": -1.0, "lower_mark_eV": -2.8, "upper_mark_eV": -0.1}, "Fe 3d": {"electrons_per_atom": 5.6, "centre_eV": -6.43, "lower_mark_eV": -7.6, "upper_mark_eV": -2.4}, "Cr 3d": {"electrons_per_atom": 3.9, "centre_eV": -4.4, "lower_mark_eV": -5.6, "upper_mark_eV": -2.7}, "O 2p": {"electrons_per_atom": 4.7, "centre_eV": -3.04, "lower_mark_eV": -5.4, "upper_mark_eV": -1.0}}, "shares_within_0.3_eV_of_the_valence_band_top_percent": {"Ag 4d": 57, "O 2p": 38, "Cr 3d": 2, "Fe 3d": 1, "the rest": 1}, "shares_within_0.3_eV_of_the_conduction_band_bottom_percent": {"Fe 3d": 50, "Cr 3d": 31, "O 2p": 14, "the rest": 4}, "shares_of_the_highest_filled_state_percent": {"Ag 4d": 56, "O 2p": 41, "Cr 3d": 2, "the rest": 1}, "shares_of_the_lowest_empty_state_percent": {"Fe 3d": 55, "Cr 3d": 33, "O 2p": 10, "the rest": 2}, "other_spins_edge_below_the_valence_band_top_eV": 0.0, "other_spins_edge_above_the_conduction_band_bottom_eV": 0.73, "top_and_bottom_have_opposite_spins": false}, "structure": {"cell": {"a": 5.475, "c": 6.312}, "sites": [["Ag", "1a", 0, 0, 0], ["Fe", "1b", 0, 0, 0.5], ["Cr", "2d", "1/3", "2/3", 0.2261], ["O", "2d", "1/3", "2/3", 0.9751], ["O", "6i", 0.1667, 0.8333, 0.3087]], "relaxed_in": "r²SCAN+U (U = 2.5 eV on Fe and 1 eV on Cr)", "starting_structure": "a calculated one from the Alexandria database"}, "ground_state": {"method": "r²SCAN+U", "program": "our DFT code", "energy_above_hull_meV_per_atom": 27, "magnetic_order": "ferromagnetic", "kind_of_order_is_decided_in_this_method": false}, "notes_on_the_results": {"notes": ["The remaining notes are on the crystal's structure and ground state.", "The magnetic order is undecided, since the lowest states are too close to rank with confidence."]}, "run_times": {"this_property": ["Our DFT code, r²SCAN+U single point with density of states (12 atoms, 144 k-points, 1,296-point k-mesh for the density of states, spin-polarised): 25 s on 16 vCPUs (AMD EPYC)."]}}